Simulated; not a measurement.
{"formula": "Sc3ZrRu2", "space_group": "P4/mmm", "property": "plasma frequency and Fermi velocity", "method": {"name": "r²SCAN", "program": "The DFT code and BoltzTraP2 26.3.1", "known_error": "In our tests on 28 metals, its plasma frequencies missed the measured ones by 13% in the median and were mostly too high, most of all in the magnets Fe and FeSn, at 1.7 and 2.6 times the measured."}, "notes": ["BoltzTraP2 interpolated the bands from 1080 irreducible k-points. The sums over the Fermi surface are at 300 K, without spin–orbit coupling. The plasma frequency is Drude's, unscreened. All electrons are taken to have one mean free path λ, which isn't calculated. Correlations that make electrons heavier are left out."], "structure": {"cell": {"a": 3.216, "c": 10.963}, "sites": [["Sc", "1a", 0, 0, 0], ["Sc", "2g", 0, 0, 0.283], ["Zr", "1d", 0.5, 0.5, 0.5], ["Ru", "2h", 0.5, 0.5, 0.1492]], "relaxed_in": "r²SCAN", "starting_structure": "a calculated one from the Alexandria database"}, "values": {"plasma_frequency_eV": 4.42, "rms_fermi_velocity_1e5_m_per_s": 4.2, "resistivity_times_mean_free_path_1e-16_ohm_m2": 11.6, "lowest_plasma_frequency_eV": 3.16, "highest_plasma_frequency_eV": 4.93, "resistivity_times_mean_free_path_along_best_axis_1e-16_ohm_m2": 9.68, "resistivity_times_mean_free_path_along_worst_axis_1e-16_ohm_m2": 19.4}, "ground_state": {"method": "r²SCAN", "program": "dft", "energy_above_hull_meV_per_atom": 96, "magnetic_order": "none"}, "notes_on_the_results": {"notes": ["The plasma frequency is 4.93 eV in the ab plane and 3.16 along c, with a root mean square of 4.42. On their own k-mesh, these sums have 0.80 states per eV and atom at the Fermi level.", "The resistivity times λ is 9.68 × 10⁻¹⁶ Ω m² in the ab plane and 19.4 along c, with a harmonic mean of 11.6."]}, "run_times": {"this_property": ["r²SCAN single point with band energies, 2 runs (6 atoms, 392 k-points): 11 s (bands at 72 k-points) and 15 s (bands at 180 k-points) on 4 vCPUs (AMD EPYC).", "r²SCAN single point with band energies, 6 runs (6 atoms, 392 k-points): from 9 s (bands at 540 k-points) to 13 s (bands at 320 k-points) on 16 vCPUs (AMD EPYC), summing to 61 s.", "BoltzTraP2, band interpolation and Boltzmann transport, 4 runs (6 atoms, 6 bands): from 4 s (72 irreducible k-points) to 15 s (1,080 irreducible k-points) on 4 vCPUs (AMD EPYC), summing to 32 s.", "Together these used 20 vCPU-minutes."]}}